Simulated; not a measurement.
{"fragment": "Al(iPr-amd)I", "formula": "AlC8H17N2I", "abbreviations": {"iPr-amd": "N,N'-diisopropylacetamidinate, C8H17N2"}, "face": "θ-CuAl₂(001)", "about": "Part of a network of reactions for the thermal atomic layer deposition of CuAl2 on itself. The slab was cut from the crystal at rev-vdW-DF2's lattice (a = 6.044, c = 4.870 Å), and is 7.1 Å thick, with its lowest 55% of atoms held and Al outermost. In rev-vdW-DF2 it had the lowest surface energy of 29 endings of 9 low-index faces that aren't polar, each in its smallest cell, at chemical potentials midway between those of the film's equilibria with its two neighbouring solids. In rev-vdW-DF2's tests of this slab with Cl, CO and an adatom, a finer k-mesh than the energies' moved an energy of adsorption by up to 0.07 eV (5.8%), a wider cell (where the site was the same) by 0.02 eV (1.8%), and more held layers by 0.10 eV (8.0%), where the percentages are of those energies' mean size. The film is taken to be this form of the crystal, though it may grow in another, or be amorphous.", "method": "Plane-wave PAW DFT. rev-vdW-DF2 made the structures and vibrations, from starts that learned potentials proposed, and r²SCAN+rVV10, optB88-vdW and RPBE are single points on those structures. optB88-vdW is close kin to rev-vdW-DF2, so their agreement shows little, and RPBE has no dispersion, so it binds large fragments too weakly. A star marks what is adsorbed. Each fragment is alone in its cell on a clean face, where a film that grows is crowded and rough. Energies are electronic, with no zero-point energy unless they say so. The slab is Al80Cu30, with its lowest 60 atoms held, in a cell of 1.83 nm² by 25 Å, with a dipole correction. Its k-mesh is 2×2 shifted for structures and 3×3 for energies, which are extrapolated from a Gaussian smearing of 0.2 eV. Each energy had a search for lower electronic states. rev-vdW-DF2's also tested for a magnet, and the other methods have spin only where it found one. Free molecules and solids were relaxed in rev-vdW-DF2 too, in cells and meshes of their own, and each method has one cutoff for them and the slab. Atoms count as bonded within 1.22 times the sum of their covalent radii plus 0.1 Å, and hollows of different stacking aren't told apart. Wavenumbers are with the slab held still, so by the reduced mass the stretch of a bond to one of its atoms is too low, by up to about half where that atom is much the lighter.", "search": "The learned potential PET-MAD relaxed 112 starts, which were made by docking it at random sites. It then tried 96 changes to the lowest. Another learned potential relaxed 144 more starts. DFT relaxed 4 of the proposed structures.", "known_errors": ["Against 9 binding energies of H, O and small molecules on Ru, Rh and Ir, derived from measurements, the mean absolute error was 0.33 eV (29% of the mean size) in rev-vdW-DF2, 0.49 (43%) in r²SCAN+rVV10, 0.33 (29%) in optB88-vdW and 0.29 (25%) in RPBE. In rev-vdW-DF2, all of them were too strong. RPBE's error is mostly that of NH₃ and two alkanes, which it binds too weakly or not at all. In rev-vdW-DF2, 7 differences between them of over 0.2 eV (0.61 on average) were 25% off, and 100% had the right sign. So rev-vdW-DF2 missed our pass mark (0.2 eV and 25%, with differences under 50% off and 85% right in sign). Trends between faces are barely tested. No measured case had a halogen, a precursor or a large ligand, or was on Mo or a compound.", "In all 26 whole reactions that were checked against tabulated enthalpies (of metal halides, carbonyls and RuO₄), all four methods put the way from the gaseous precursor to the film too far uphill, by a mean 1.6 to 1.9 eV a molecule (47% to 57% of the mean size). Their spread doesn't show this error, and how it's shared among the steps is unknown.", "A random 75 early fragments were searched again, about three times as hard and from another seed. In rev-vdW-DF2 that found a state over 0.1 eV lower (3% of a mean formation energy) in 6 of them, by at most 0.8 eV. The larger ones among them had had about 50 to 65 starts on PET-MAD, where later ones have 112."], "first_starts_that_became_something_else_on_PET-MAD": {"Al(iPr-amd)* + I*": 10, "Al(CH3CH(CH3)NCCH3)(CH3CH(CH3)N)I*": 1}, "formation_energy_eV": {"reaction": "Al(solid) + 8 CH4(g) + 2 NH3(g) + HI(g) → Al(iPr-amd)I* + 11 H2(g)", "rev-vdW-DF2": 3.25, "r²SCAN+rVV10": 4.19, "optB88-vdW": 2.76, "RPBE": 6.97, "range": "4.21 eV, 98% of their mean size (1.43 eV without RPBE)", "signs": "agree"}, "in_rev-vdW-DF2": {"bonded": "Al to 2 Al; C to 1 Al; N to 1 Al (×2)", "bonds_to_the_slab_Å": {"Al1–Al(s)": [2.53, 3.03], "C6–Al(s)": [2.1], "N7–Al(s)": [2.02], "N18–Al(s)": [2.04]}, "own_bonds_Å": {"Al1–C6": 2.5, "C2–C6": 1.52, "Al1–N7": 1.97, "C6–N7": 1.56, "N7–C8": 1.51, "C8–C10": 1.53, "C8–C14": 1.53, "Al1–N18": 1.96, "C6–N18": 1.57, "N18–C19": 1.51, "C19–C21": 1.53, "C19–C25": 1.53, "Al1–I29": 2.58}, "bader_charge_e": "not given, as its basins were doubtful", "work_function_eV": {"clean": 4.06, "with_it": 4.01}, "largest_move_of_a_slab_atom_Å": 0.62, "poses_and_their_eV_above_it_on_the_structures_mesh": [["Al to 2 Al; C to 1 Al; N to 1 Al (×2)", 0.0], ["Al to 4 Al and 1 Cu; C to 1 Al; N to 1 Al (×2)", 0.04], ["Al to 4 Al and 1 Cu; C to 1 Al; N to 1 Al (×2)", 0.11]], "structure_Å": "Al1 0.00 0.00 2.41; C2 1.62 3.12 3.33; H3 1.34 2.77 4.35; H4 2.71 3.23 3.31; H5 1.21 4.12 3.19; C6 1.16 2.21 2.21; N7 -0.38 1.92 2.25; C8 -1.23 2.50 3.36; H9 -0.74 2.25 4.32; C10 -2.60 1.82 3.33; H11 -3.15 2.11 2.42; H12 -2.53 0.72 3.37; H13 -3.19 2.14 4.20; C14 -1.48 4.01 3.32; H15 -2.15 4.27 2.48; H16 -1.98 4.31 4.25; H17 -0.57 4.62 3.22; N18 1.80 0.77 2.27; C19 2.80 0.47 3.36; H20 2.36 0.82 4.31; C21 3.00 -1.05 3.47; H22 2.06 -1.60 3.60; H23 3.51 -1.44 2.57; H24 3.64 -1.27 4.33; C25 4.19 1.09 3.18; H26 4.73 0.59 2.36; H27 4.77 0.93 4.10; H28 4.18 2.16 2.97; I29 -0.54 -0.98 4.73; Al(s) -0.71 -0.89 0.14; Al(s) 2.30 0.03 0.44; Al(s) 1.74 2.91 0.32; Al(s) -1.09 2.25 0.39"}, "run_times": ["a search for a fragment's poses with the learned potential PET-MAD (139 atoms): 1,003 s on 16 vCPUs (AMD EPYC).", "relaxations with a learned potential, and not DFT (139 atoms): 26 s on one shared H100.", "rev-vdW-DF2 relaxation of a slab, 5 runs (110 to 139 atoms): 31 to 836 s each on 16 vCPUs (AMD EPYC, Intel Xeon).", "rev-vdW-DF2 single point on a slab, with a search for lower electronic states, 4 runs (110 to 139 atoms): 31 to 273 s each on 16 vCPUs (AMD EPYC).", "r²SCAN+rVV10 single point on a slab, with a search for lower electronic states, 2 runs (110 to 139 atoms): 165 to 598 s each on 16 vCPUs (AMD EPYC, Intel Xeon).", "optB88-vdW single point on a slab, with a search for lower electronic states, 2 runs (110 to 139 atoms): 66 to 118 s each on 16 vCPUs (AMD EPYC, Intel Xeon).", "RPBE single point on a slab, with a search for lower electronic states, 2 runs (110 to 139 atoms): 41 to 81 s each on 16 vCPUs (AMD EPYC, Intel Xeon).", "rev-vdW-DF2 force constants of an adsorbate by finite differences in the DFT code, 5 runs (139 atoms): 797 to 1,165 s each on 16 vCPUs (AMD EPYC, Intel Xeon)."]}